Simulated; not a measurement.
{"subject": "A step of wet etching: the Si–H bond of Si(OSiH₃)₃–H, attacked in water by water, helped by HF, with 3 further water molecules", "context": "The cluster is a free molecule that stands for one site of silicon's native oxide, with no lattice to hold it. The etchant is met in dilute HF. Clusters and etchants are crossed systematically, so this needn't be a workable etch, and one step's rate isn't a film's etch rate.", "cluster_smiles": "[SiH3]O[Si:1](O[SiH3])(O[SiH3])[H:2]", "etchant_smiles": "[OH2:3].F", "numbered_atoms": "1 is the centre, 2 leaves it, and 3 or an atom like it attacks. Protons on N, O, S and halogens are free to move, so the names are of the starting forms.", "total_charge": 0, "method": {"search": "A learned potential (OrbMol-v2), with a correction for the solvent that we fitted to DFT, searched at random for the complexes, intermediates and saddles, with protons passing directly or by way of the other molecules. It kept only paths on which the named etchant breaks the named bond, though a water may bind the centre too, and which leave the cluster's other bonds whole. So an attack by another of the molecules, on another bond or on a capping group may be faster. Most of that search ran on a quicker network that we taught to copy the potential, which then refined the lowest. All structures are closed shells, so no path by way of radicals, or of the solid's own electrons and holes, was searched.", "structures_and_vibrations": "B3LYP-D4 in PySCF, in a C-PCM continuum of water with SMD's radii (but at least 2 Å for metals), then converged the lowest candidates, followed each saddle downhill to both its ends by relaxations in short steps, and gave the vibrations, by differences of its forces. Its basis is def2-SVP on H to F, and def2-TZVP on heavier atoms without the main groups' f functions, with diffuse functions on N, chalcogens and halogens. Every structure, vibration and energy here is from DFT or beyond. ", "energies": "Final energies are single points by PySCF, in the def2-TZVPD basis with density fitting, in SMD's continuum of water at 25 °C, with SMD18's radii for Br and I and at least 2 Å for each metal. Elements past Kr have def2's scalar-relativistic core potentials, and there is no other relativity, no spin–orbit coupling and no counterpoise correction. The second continuum is C-PCM, with 1.2 times the van der Waals radii (1.32 Å for H, and at least 2.4 Å for metals) and no surface tensions. The values in a vacuum are on the same structures. There most ions with two or more negative charges don't bind their last electrons, which only the basis holds in. CCSD(T) is a composite estimate of its basis limit in a vacuum, with ωB97M-V's solvation energy added: Hartree–Fock in quadruple zeta, MP2's correlation extrapolated from triple and quadruple zeta (both by PySCF), and Psi4's DLPNO-CCSD(T) less its local MP2 in triple zeta, with its normal cut-offs, but for a tight one on pairs and looser ones on triples. The bases are jun-cc-pV(n+d)Z for H, B to F and Al to Cl, cc-pwCVnZ for the d block, and aug-cc-pwCVnZ less its highest diffuse shell for the heavier p block, with core potentials from Cu on. The d block's outer cores and the heavier p block's d shells are correlated, and other cores are frozen. On 14 small reactions of ours, the local approximation was 0.014 eV (0.6% of their mean size) from canonical CCSD(T) on average, and at most 0.04 eV (3%), and bound every complex a little too weakly.", "charges_and_bond_orders": "Charges, Wiberg's bond orders (both in intrinsic atomic orbitals) and frontier levels are ωB97M-V's in SMD. Atoms are numbered by their lines in that point's own structure, and angles are in degrees.", "free_energies": "A free energy adds to each method's energy the zero-point and thermal terms of a rigid rotor and harmonic oscillator, with Grimme's free-rotor entropy for soft modes, at 1 mol/L. Each state is the lowest arrangement that was found for it, with no symmetry number or entropy of conformers, so values are for one bond. Changes of conformer and of hydrogen bonds, the moves of protons away from an intermediate's centre or within the reactants' and products' complexes, and a metal's uptake of water are all taken to be fast.", "barriers_and_rates": "The barrier is the largest rise in free energy along the path, from the separate reactants, their complex, or any intermediate that is reached before that rise's top. B3LYP-D4, with estimated thermal terms, judges which minima off the path are so reached. But where such a minimum seemed deep enough to raise the barrier, and its way in lay within about 30 kJ/mol of that top, ωB97M-V at 25 °C settles it for all methods. Every method's barrier is along the path that is lowest by ωB97M-V, which needn't be its own lowest. Rates are Eyring's, with no tunnelling or recrossing. The continuum is that of pure water at 25 °C at every temperature, which is a rough stand-in for a hot or concentrated bath, and its own entropy is counted in the energy. Bringing molecules together costs a gas's entropy here, so a barrier from the separate reactants probably grows too fast with temperature, by roughly 15 kJ/mol in 100 K, and these rates give no reliable activation energy."}, "known_errors": "These calculations missed their check against measurements, in every method. On 31 measured rates of molecules in water, ωB97M-V's barriers are 13 kJ/mol (17%) off on average, which is over a hundredfold in rate. It orders 49 of 53 clearly different pairs of molecules' rates rightly, but its differences are about as far off as the measured ones are large. Against 19 etch rates of Si, Ge and their compounds, each taken as one site's barrier, it's 27 kJ/mol (30%) off, and orders only 16 of 21 clear pairs rightly, so it doesn't predict selectivities. Its 22 activation energies are 30 kJ/mol (51%) too low on average. No molecule tested an oxidation, fluoride's attack on Si, or any bond of Si or Ge but Si–O, and nothing tested HfO₂, ZrO₂, a low-k film or any III–V compound but AlN. For Si–Si and Si–H bonds, ωB97M-V's barriers are 4 kJ/mol (5%) off on average against five etch rates of silicon, in baths with no oxidant. Water's own path also runs in such a bath, so a barrier above water's doesn't mean that this etchant slows the step. In our own tests, three new searches in place of the one, with an earlier and less thorough way of following them up, moved 102 barriers by 4 kJ/mol (6%) on average, 13 of them by over 10, and by at most 26. Converging and vibrating the structures again in a triple-zeta basis on every atom moved 21 smaller cases' barriers by 1.2 kJ/mol (1.4%) on average, and by at most 4. The forces leave out the grid's response. Adding it, on a finer grid, moved 34 structures' free energies by 0.3 kJ/mol on average (0.4% of a typical barrier), and by at most 3.", "separate_reactants": {"about": "The zero of every level is the cluster alone at 1 mol/L, and the etchant together with its waters at 1 mol/L, each in the continuum.", "cluster": {"centre": "Si3", "centre's_charge": 1.69, "centre's_neighbours": [{"atoms": "Si3–H11", "group": "H, which leaves", "length_ang": 1.463, "bond_order": 0.85, "charge": -0.19}, {"atoms": "Si3–O2", "group": "O(Si)", "length_ang": 1.627, "bond_order": 0.73, "charge": -1.02, "hydrogen_bonds_accepted": 0, "angle_from_the_leaving_atom": 109}, {"atoms": "Si3–O4", "group": "O(Si)", "length_ang": 1.628, "bond_order": 0.73, "charge": -1.02, "hydrogen_bonds_accepted": 0, "angle_from_the_leaving_atom": 109}, {"atoms": "Si3–O6", "group": "O(Si)", "length_ang": 1.628, "bond_order": 0.73, "charge": -1.02, "hydrogen_bonds_accepted": 0, "angle_from_the_leaving_atom": 109}], "highest_filled_eV": -10.949, "lowest_empty_eV": 0.882}, "etchant_with_its_waters": {"molecules": "HF + 4 H₂O", "highest_filled_eV": -11.544, "imaginary_modes_counted_as_real_per_cm": ["13i"]}}, "mechanism": "associative: the centre takes a new group, and the bond breaks afterwards", "lowest_path_found": [{"point": "the reactants' complex", "molecules": "Si₄H₁₀O₃ + HF + 4 H₂O", "free_energy_at_25_C_kJ_per_mol": {"ωB97M-V": 37.0, "PBE0-D3(BJ)": 36.1, "r²SCAN-D4": 31.7, "LC-ωPBE-D3(BJ)": 38.0, "ωB97M-V in C-PCM": 44.2}, "energy_without_thermal_terms_by_ωB97M-V_kJ_per_mol": -29.4, "centre": "Si3", "centre's_charge": 1.69, "centre's_neighbours": [{"atoms": "Si3–H8", "group": "H, which leaves", "length_ang": 1.469, "bond_order": 0.83, "charge": -0.2}, {"atoms": "Si3–O2", "group": "O(Si)", "length_ang": 1.631, "bond_order": 0.73, "charge": -1.01, "hydrogen_bonds_accepted": 0, "angle_from_the_leaving_atom": 110}, {"atoms": "Si3–O4", "group": "O(Si)", "length_ang": 1.636, "bond_order": 0.72, "charge": -1.0, "hydrogen_bonds_accepted": 1, "angle_from_the_leaving_atom": 110}, {"atoms": "Si3–O6", "group": "O(Si)", "length_ang": 1.614, "bond_order": 0.75, "charge": -1.01, "hydrogen_bonds_accepted": 0, "angle_from_the_leaving_atom": 111}]}, {"point": "saddle 1", "what": "Between the two ends of its descents, Si3–O13 forms, H26 moves from O11 to O12 and H31 moves from O13 to O11.", "unstable_mode_per_cm": "566i", "that_mode_mostly_changes": ["O12–H26", "O11–H26"], "free_energy_at_25_C_kJ_per_mol": {"ωB97M-V": 99.4, "PBE0-D3(BJ)": 97.3, "r²SCAN-D4": 86.2, "LC-ωPBE-D3(BJ)": 96.6, "ωB97M-V in C-PCM": 106.0}, "energy_without_thermal_terms_by_ωB97M-V_kJ_per_mol": 32.0, "centre": "Si3", "centre's_charge": 1.6, "centre's_neighbours": [{"atoms": "Si3–H8", "group": "H, which leaves", "length_ang": 1.478, "bond_order": 0.82, "charge": -0.23}, {"atoms": "Si3–O2", "group": "O(Si)", "length_ang": 1.669, "bond_order": 0.68, "charge": -1.02, "hydrogen_bonds_accepted": 0, "angle_from_the_leaving_atom": 124}, {"atoms": "Si3–O4", "group": "O(Si)", "length_ang": 1.659, "bond_order": 0.69, "charge": -1.0, "hydrogen_bonds_accepted": 0, "angle_from_the_leaving_atom": 118}, {"atoms": "Si3–O6", "group": "O(Si)", "length_ang": 1.776, "bond_order": 0.52, "charge": -1.01, "hydrogen_bonds_accepted": 1, "angle_from_the_leaving_atom": 91}, {"atoms": "Si3–O13", "group": "OH", "length_ang": 1.89, "bond_order": 0.43, "charge": -0.79, "hydrogen_bonds_accepted": 2, "angle_from_the_leaving_atom": 86}], "other_changing_bonds": [{"atoms": "O11–H26", "length_ang": 1.203, "bond_order": 0.43}, {"atoms": "O12–H26", "length_ang": 1.218, "bond_order": 0.41}, {"atoms": "O13–H31", "length_ang": 1.597, "bond_order": 0.16}]}, {"point": "intermediate 1", "what": "an adduct", "molecules": "Si₄H₁₁O₄⁻ + HF + H₃O⁺ + 2 H₂O", "free_energy_at_25_C_kJ_per_mol": {"ωB97M-V": 93.2, "PBE0-D3(BJ)": 89.0, "r²SCAN-D4": 77.9, "LC-ωPBE-D3(BJ)": 91.9, "ωB97M-V in C-PCM": 104.1}, "energy_without_thermal_terms_by_ωB97M-V_kJ_per_mol": 16.6, "centre": "Si3", "centre's_charge": 1.61, "centre's_neighbours": [{"atoms": "Si3–H8", "group": "H, which leaves", "length_ang": 1.484, "bond_order": 0.8, "charge": -0.24}, {"atoms": "Si3–O2", "group": "O(Si)", "length_ang": 1.698, "bond_order": 0.63, "charge": -1.0, "hydrogen_bonds_accepted": 1, "angle_from_the_leaving_atom": 120}, {"atoms": "Si3–O4", "group": "O(Si)", "length_ang": 1.766, "bond_order": 0.55, "charge": -1.03, "hydrogen_bonds_accepted": 0, "angle_from_the_leaving_atom": 91}, {"atoms": "Si3–O6", "group": "O(Si)", "length_ang": 1.802, "bond_order": 0.5, "charge": -1.0, "hydrogen_bonds_accepted": 1, "angle_from_the_leaving_atom": 90}, {"atoms": "Si3–O11", "group": "OH", "length_ang": 1.707, "bond_order": 0.65, "charge": -0.84, "hydrogen_bonds_accepted": 1, "angle_from_the_leaving_atom": 124}]}, {"point": "saddle 2", "what": "Between the two ends of its descents, Si3–H8 breaks, H25 moves from F10 to H8 and H31 moves from O9 to F10.", "unstable_mode_per_cm": "497i", "that_mode_mostly_changes": ["F10–H25", "H8–H25", "Si3–H8"], "free_energy_at_25_C_kJ_per_mol": {"ωB97M-V": 114.8, "PBE0-D3(BJ)": 109.1, "r²SCAN-D4": 95.0, "LC-ωPBE-D3(BJ)": 113.4, "ωB97M-V in C-PCM": 129.9}, "energy_without_thermal_terms_by_ωB97M-V_kJ_per_mol": 49.0, "centre": "Si3", "centre's_charge": 1.77, "centre's_neighbours": [{"atoms": "Si3–H8", "group": "H, which leaves", "length_ang": 1.702, "bond_order": 0.38, "charge": -0.27}, {"atoms": "Si3–O2", "group": "O(Si)", "length_ang": 1.66, "bond_order": 0.68, "charge": -1.01, "hydrogen_bonds_accepted": 0, "angle_from_the_leaving_atom": 82}, {"atoms": "Si3–O4", "group": "O(Si)", "length_ang": 1.711, "bond_order": 0.59, "charge": -1.02, "hydrogen_bonds_accepted": 0, "angle_from_the_leaving_atom": 178}, {"atoms": "Si3–O6", "group": "O(Si)", "length_ang": 1.661, "bond_order": 0.68, "charge": -1.02, "hydrogen_bonds_accepted": 0, "angle_from_the_leaving_atom": 87}, {"atoms": "Si3–O11", "group": "OH", "length_ang": 1.684, "bond_order": 0.68, "charge": -0.87, "hydrogen_bonds_accepted": 1, "angle_from_the_leaving_atom": 86}], "other_changing_bonds": [{"atoms": "H8–H25", "length_ang": 0.984, "bond_order": 0.39}, {"atoms": "F10–H25", "length_ang": 1.159, "bond_order": 0.39}, {"atoms": "F10–H31", "length_ang": 1.51, "bond_order": 0.16}], "other_imaginary_modes_counted_as_real_per_cm": ["76i", "16i"]}, {"point": "the products' complex", "molecules": "Si₄H₁₀O₄ + HF + H₂ + 3 H₂O", "free_energy_at_25_C_kJ_per_mol": {"ωB97M-V": -53.7, "PBE0-D3(BJ)": -47.4, "r²SCAN-D4": -61.5, "LC-ωPBE-D3(BJ)": -51.1, "ωB97M-V in C-PCM": -51.9}, "energy_without_thermal_terms_by_ωB97M-V_kJ_per_mol": -95.0, "centre": "Si3", "centre's_charge": 1.94, "centre's_neighbours": [{"atoms": "Si3–H8", "group": "H₂, which leaves", "length_ang": 3.565, "bond_order": 0, "charge": 0.0}, {"atoms": "Si3–O2", "group": "O(Si)", "length_ang": 1.616, "bond_order": 0.74, "charge": -1.01, "hydrogen_bonds_accepted": 0}, {"atoms": "Si3–O4", "group": "O(Si)", "length_ang": 1.614, "bond_order": 0.74, "charge": -1.01, "hydrogen_bonds_accepted": 0}, {"atoms": "Si3–O6", "group": "O(Si)", "length_ang": 1.634, "bond_order": 0.71, "charge": -1.01, "hydrogen_bonds_accepted": 1}, {"atoms": "Si3–O9", "group": "OH", "length_ang": 1.631, "bond_order": 0.76, "charge": -0.9, "hydrogen_bonds_accepted": 1}]}], "barrier": {"at_25_C_kJ_per_mol": {"ωB97M-V": 114.8, "PBE0-D3(BJ)": 109.1, "r²SCAN-D4": 95.0, "LC-ωPBE-D3(BJ)": 113.4, "ωB97M-V in C-PCM": 129.9}, "range_over_the_methods_kJ_per_mol": 34.9, "that_range_as_percent_of_ωB97M-V's_barrier": 30, "by_ωB97M-V_it_runs": "from the separate reactants to saddle 2", "its_parts_by_ωB97M-V_kJ_per_mol": {"energy_in_a_vacuum": 85.5, "the_continuum": -36.5, "zero_point_energy": 2.6, "thermal_enthalpy": -4.1, "minus_T_times_entropy": 67.2}, "the_same_rise_by_the_structures'_B3LYP-D4_kJ_per_mol": 130.7}, "rates": [{"celsius": 25, "barrier_by_ωB97M-V_kJ_per_mol": 114.8, "log10_of_the_rate_per_second_with_1_mol_per_L_of_etchant": {"ωB97M-V": -7.3, "PBE0-D3(BJ)": -6.3, "r²SCAN-D4": -3.8, "LC-ωPBE-D3(BJ)": -7.1, "ωB97M-V in C-PCM": -10.0}, "log10_of_the_dilute_rate_constant_from_the_separate_reactants_by_ωB97M-V_L_per_mol_s": -7.3}, {"celsius": 80, "barrier_by_ωB97M-V_kJ_per_mol": 126.9, "log10_of_the_rate_per_second_with_1_mol_per_L_of_etchant": {"ωB97M-V": -5.9, "PBE0-D3(BJ)": -5.1, "r²SCAN-D4": -3.0, "LC-ωPBE-D3(BJ)": -5.7, "ωB97M-V in C-PCM": -8.1}}], "another_path": {"mechanism": "associative: the centre takes a new group, and the bond breaks afterwards", "points": ["the reactants' complex", {"point": "saddle 3", "what": "Between the two ends of its descents, Si3–O11 forms.", "unstable_mode_per_cm": "72i", "that_mode_mostly_changes": ["Si3–O11"], "free_energy_at_25_C_kJ_per_mol": {"ωB97M-V": 65.1, "PBE0-D3(BJ)": 69.8, "r²SCAN-D4": 65.0, "LC-ωPBE-D3(BJ)": 69.3, "ωB97M-V in C-PCM": 68.8}, "energy_without_thermal_terms_by_ωB97M-V_kJ_per_mol": -4.0, "centre": "Si3", "centre's_charge": 1.63, "centre's_neighbours": [{"atoms": "Si3–H8", "group": "H, which leaves", "length_ang": 1.464, "bond_order": 0.84, "charge": -0.2}, {"atoms": "Si3–O2", "group": "O(Si)", "length_ang": 1.645, "bond_order": 0.71, "charge": -1.01, "hydrogen_bonds_accepted": 0, "angle_from_the_leaving_atom": 121}, {"atoms": "Si3–O4", "group": "O(Si)", "length_ang": 1.687, "bond_order": 0.62, "charge": -1.02, "hydrogen_bonds_accepted": 0, "angle_from_the_leaving_atom": 101}, {"atoms": "Si3–O6", "group": "O(Si)", "length_ang": 1.665, "bond_order": 0.68, "charge": -1.0, "hydrogen_bonds_accepted": 1, "angle_from_the_leaving_atom": 118}, {"atoms": "Si3–O11", "group": "OH₂", "length_ang": 2.233, "bond_order": 0.24, "charge": -0.74, "hydrogen_bonds_accepted": 0, "angle_from_the_leaving_atom": 77}]}, {"point": "intermediate 2", "what": "an adduct", "molecules": "Si₄H₁₂O₄ + HF + 3 H₂O", "free_energy_at_25_C_kJ_per_mol": {"ωB97M-V": 63.5, "PBE0-D3(BJ)": 66.9, "r²SCAN-D4": 61.5, "LC-ωPBE-D3(BJ)": 66.5, "ωB97M-V in C-PCM": 68.2}, "energy_without_thermal_terms_by_ωB97M-V_kJ_per_mol": -7.4, "centre": "Si3", "centre's_charge": 1.62, "centre's_neighbours": [{"atoms": "Si3–H8", "group": "H, which leaves", "length_ang": 1.471, "bond_order": 0.83, "charge": -0.21}, {"atoms": "Si3–O2", "group": "O(Si)", "length_ang": 1.656, "bond_order": 0.7, "charge": -1.02, "hydrogen_bonds_accepted": 0, "angle_from_the_leaving_atom": 123}, {"atoms": "Si3–O4", "group": "O(Si)", "length_ang": 1.714, "bond_order": 0.59, "charge": -1.02, "hydrogen_bonds_accepted": 0, "angle_from_the_leaving_atom": 97}, {"atoms": "Si3–O6", "group": "O(Si)", "length_ang": 1.677, "bond_order": 0.66, "charge": -1.0, "hydrogen_bonds_accepted": 1, "angle_from_the_leaving_atom": 119}, {"atoms": "Si3–O11", "group": "OH₂", "length_ang": 2.034, "bond_order": 0.33, "charge": -0.71, "hydrogen_bonds_accepted": 0, "angle_from_the_leaving_atom": 81}]}, {"point": "saddle 4", "what": "Between the two ends of its descents, Si3–H8 breaks, H23 moves from O9 to F10, H25 moves from F10 to H8 and H26 moves from O11 to O9.", "unstable_mode_per_cm": "402i", "that_mode_mostly_changes": ["F10–H25", "H8–H25", "Si3–H8"], "free_energy_at_25_C_kJ_per_mol": {"ωB97M-V": 133.3, "PBE0-D3(BJ)": 124.9, "r²SCAN-D4": 107.9, "LC-ωPBE-D3(BJ)": 132.9, "ωB97M-V in C-PCM": 147.6}, "energy_without_thermal_terms_by_ωB97M-V_kJ_per_mol": 68.1, "centre": "Si3", "centre's_charge": 1.8, "centre's_neighbours": [{"atoms": "Si3–H8", "group": "H₂, which leaves", "length_ang": 1.853, "bond_order": 0.3, "charge": -0.3}, {"atoms": "Si3–O2", "group": "O(Si)", "length_ang": 1.65, "bond_order": 0.69, "charge": -1.01, "hydrogen_bonds_accepted": 0, "angle_from_the_leaving_atom": 82}, {"atoms": "Si3–O4", "group": "O(Si)", "length_ang": 1.712, "bond_order": 0.59, "charge": -1.0, "hydrogen_bonds_accepted": 1, "angle_from_the_leaving_atom": 178}, {"atoms": "Si3–O6", "group": "O(Si)", "length_ang": 1.647, "bond_order": 0.7, "charge": -1.01, "hydrogen_bonds_accepted": 0, "angle_from_the_leaving_atom": 84}, {"atoms": "Si3–O11", "group": "OH", "length_ang": 1.662, "bond_order": 0.7, "charge": -0.84, "hydrogen_bonds_accepted": 1, "angle_from_the_leaving_atom": 86}], "other_changing_bonds": [{"atoms": "H8–H25", "length_ang": 0.997, "bond_order": 0.42}, {"atoms": "F10–H25", "length_ang": 1.156, "bond_order": 0.39}], "other_imaginary_modes_counted_as_real_per_cm": ["10i"]}, "the products' complex"], "barrier_at_25_C_kJ_per_mol": {"ωB97M-V": 133.3, "PBE0-D3(BJ)": 124.9, "r²SCAN-D4": 107.9, "LC-ωPBE-D3(BJ)": 132.9, "ωB97M-V in C-PCM": 147.6}}, "net_reaction": {"about": "That bond's reaction with the neutral reagent, between separate molecules in the continuum with no explicit water, each at 1 mol/L but for water, which is pure. Against eight measured equilibria, ωB97M-V's net reactions are 28 kJ/mol (109%) too favourable for the four in which HF replaces a borate's OH, and 6 (47%) off on average for the rest.", "smiles": "O + [SiH3]O[SiH](O[SiH3])O[SiH3] >> O[Si](O[SiH3])(O[SiH3])O[SiH3] + [H][H]", "free_energy_at_25_C_kJ_per_mol": {"ωB97M-V": -85.3, "PBE0-D3(BJ)": -78.4, "r²SCAN-D4": -92.1, "LC-ωPBE-D3(BJ)": -81.6, "CCSD(T)": -84.3, "ωB97M-V in C-PCM": -93.2}, "energy_without_thermal_terms_by_ωB97M-V_kJ_per_mol": -74.0}, "other_saddles_or_held_points": {"about": "These are the structures' own B3LYP-D4 energies, with no thermal terms, above the reactants' complex. None is on the paths above.", "list": [{"between": ["the reactants' complex", "the products' complex"], "is_a_saddle": true, "energy_kJ_per_mol": 109.3, "changing_bonds_ang": ["Si–H 1.69", "H–H 1.01", "O–H 1.36", "F–H 1.04", "O–H 1.55", "O–H 1.03", "O–H 1.21"]}]}, "starts_in_the_search": 8071, "series": ["Si–H, with SiH₃ or OSiH₃ on the centre, in which what changes is the number of OSiH₃ groups on the centre", "Si(OSiH₃)₃–H with each etchant"], "structures_ang": {"the separate cluster": ["Si 1.276 -0.475 -2.249", "O 0.045 0.480 -1.705", "Si -1.075 0.769 -0.561", "O -0.399 1.595 0.669", "Si 0.950 1.862 1.581", "O -1.669 -0.642 -0.009", "Si -1.509 -1.902 1.044", "H 1.302 -1.741 -1.478", "H 2.558 0.246 -2.074", "H 1.051 -0.760 -3.684", "H -2.163 1.560 -1.137", "H 2.108 1.162 0.973", "H 0.714 1.347 2.949", "H 1.207 3.319 1.628", "H -1.102 -3.111 0.291", "H -2.815 -2.134 1.702", "H -0.480 -1.574 2.061"], "the reactants' complex": ["Si -3.015 1.596 -0.233", "O -1.411 1.482 0.171", "Si 0.097 1.709 -0.408", "O 1.149 1.252 0.758", "Si 1.580 1.627 2.321", "O 0.345 0.757 -1.687", "Si 0.725 0.407 -3.250", "H 0.297 3.123 -0.752", "O 2.248 -1.372 0.194", "F 1.113 -2.471 -1.604", "O 1.013 -2.256 2.377", "O -1.525 -2.166 -0.938", "O -1.398 -1.234 1.639", "H -3.343 0.552 -1.232", "H -3.799 1.388 1.003", "H -3.289 2.938 -0.800", "H 2.821 0.883 2.618", "H 1.806 3.087 2.428", "H 0.496 1.214 3.241", "H 2.116 -0.093 -3.321", "H -0.220 -0.613 -3.754", "H 0.603 1.642 -4.063", "H 1.990 -0.429 0.200", "H 1.613 -1.984 -0.831", "H -0.598 -2.268 -1.245", "H 1.310 -1.845 3.203", "H 1.855 -1.733 1.043", "H -1.323 -0.272 1.539", "H -1.907 -1.490 -1.519", "H -1.466 -1.567 0.709", "H 0.118 -1.866 2.192"], "saddle 1": ["Si -0.405 -1.306 -2.066", "O -0.189 -0.976 -0.470", "Si -0.259 0.410 0.457", "O -1.764 0.980 0.860", "Si -3.200 0.612 1.554", "O -0.118 1.460 -0.968", "Si -1.109 2.615 -1.571", "H 0.924 1.054 1.066", "O 2.526 1.107 -1.514", "F -1.658 -2.705 2.078", "O 2.129 -1.911 1.547", "O 3.085 -1.281 -0.585", "O -0.199 -0.782 1.922", "H -0.459 -2.783 -2.195", "H 0.712 -0.801 -2.899", "H -1.679 -0.737 -2.570", "H -3.831 -0.544 0.870", "H -3.034 0.289 2.993", "H -4.081 1.797 1.422", "H -2.440 2.076 -1.953", "H -1.318 3.730 -0.610", "H -0.465 3.169 -2.791", "H 1.567 1.326 -1.380", "H 3.012 1.802 -1.043", "H -1.051 -1.890 2.010", "H 2.603 -1.560 0.498", "H 2.716 -1.638 2.272", "H 4.052 -1.362 -0.539", "H 2.880 -0.340 -0.905", "H -0.170 -0.328 2.779", "H 1.222 -1.484 1.728"], "intermediate 1": ["Si -0.201 1.129 2.865", "O 0.132 0.291 1.473", "Si 0.332 0.893 -0.102", "O -0.475 2.403 0.329", "Si -0.217 4.006 0.248", "O 1.109 -0.660 -0.582", "Si 2.268 -1.467 0.260", "H 1.573 1.618 -0.473", "O -1.313 -2.108 1.413", "F -0.916 -3.146 -2.762", "O -0.909 0.521 -1.212", "O 0.824 -1.577 -2.996", "O -2.087 -1.731 -0.988", "H 0.038 0.171 3.973", "H -1.612 1.576 2.929", "H 0.705 2.288 3.034", "H -0.947 4.612 -0.900", "H 1.229 4.324 0.089", "H -0.702 4.655 1.494", "H 3.193 -0.523 0.940", "H 1.689 -2.374 1.283", "H 3.042 -2.289 -0.704", "H -0.754 -2.887 1.562", "H -0.709 -1.332 1.493", "H -1.630 -0.817 -1.138", "H 0.928 -1.156 -2.077", "H -1.570 1.229 -1.262", "H 0.551 -0.863 -3.596", "H -0.094 -2.418 -2.910", "H -1.674 -2.369 -1.650", "H -1.803 -2.003 -0.035"], "saddle 2": ["Si 0.887 0.473 -4.007", "O 1.196 0.970 -2.461", "Si 0.428 0.670 -1.021", "O -0.885 -0.201 -1.687", "Si -2.492 -0.056 -1.929", "O 0.985 -0.591 -0.093", "Si 0.385 -2.111 0.138", "H 1.730 1.579 -0.408", "O 0.528 0.735 3.245", "F 2.245 1.704 1.667", "O -0.574 1.832 -0.327", "O 1.153 -1.671 3.946", "O -1.689 0.849 1.997", "H -0.435 0.952 -4.478", "H 0.941 -1.005 -4.117", "H 1.945 1.062 -4.862", "H -2.838 1.223 -2.602", "H -3.242 -0.126 -0.647", "H -2.932 -1.180 -2.794", "H 1.293 -2.776 1.105", "H -0.981 -2.076 0.716", "H 0.375 -2.897 -1.118", "H -0.383 0.740 2.753", "H 0.771 -0.227 3.486", "H 1.949 1.607 0.551", "H -0.123 2.600 0.055", "H -2.048 -0.032 1.804", "H 1.634 -2.150 3.251", "H 0.360 -2.208 4.111", "H -1.412 1.212 1.121", "H 1.229 1.102 2.608"], "the products' complex": ["Si -3.570 0.202 1.527", "O -2.231 0.012 0.583", "Si -0.648 0.226 0.337", "O 0.012 1.011 1.584", "Si 1.283 1.235 2.609", "O 0.050 -1.242 0.177", "Si -0.357 -2.847 0.053", "H -2.463 3.289 0.519", "O -0.362 1.115 -0.999", "F -0.394 -0.252 -3.270", "O 2.787 -0.779 -0.886", "O 1.625 -1.518 -3.158", "O 2.337 1.925 -1.166", "H -4.556 1.032 0.798", "H -3.197 0.859 2.801", "H -4.143 -1.137 1.797", "H 2.173 2.285 2.059", "H 0.744 1.665 3.919", "H 2.036 -0.033 2.757", "H -1.256 -3.046 -1.108", "H -1.035 -3.286 1.294", "H 0.903 -3.596 -0.138", "H -0.435 0.663 -1.875", "H -2.063 3.303 1.166", "H 0.483 -0.827 -3.223", "H 2.743 0.207 -0.947", "H 1.365 1.804 -1.105", "H 2.053 -1.008 -0.288", "H 2.105 -1.274 -2.307", "H 2.568 2.481 -0.406", "H 1.444 -2.470 -3.102"], "saddle 3": ["Si 2.855 -2.123 -0.509", "O 1.428 -1.390 -0.898", "Si -0.058 -1.324 -0.196", "O 0.229 -2.342 1.118", "Si -0.303 -3.651 1.937", "O -0.329 0.090 0.639", "Si 0.180 0.503 2.171", "H -1.215 -1.988 -0.801", "O -2.286 1.901 -0.129", "F -3.083 0.925 -2.168", "O -0.450 -0.089 -2.016", "O -0.722 4.053 -0.748", "O 1.030 2.186 -1.877", "H 3.817 -1.790 -1.585", "H 2.692 -3.595 -0.434", "H 3.373 -1.620 0.786", "H 0.757 -4.690 1.963", "H -1.517 -4.216 1.290", "H -0.634 -3.270 3.332", "H 1.625 0.222 2.327", "H -0.594 -0.227 3.200", "H -0.067 1.957 2.302", "H -1.782 2.728 -0.335", "H -1.595 1.248 0.133", "H -2.784 1.385 -1.289", "H -1.382 0.174 -2.146", "H 0.069 0.757 -1.995", "H -0.410 4.579 0.006", "H -1.074 4.701 -1.380", "H 0.476 2.880 -1.454", "H 1.751 2.025 -1.250"], "intermediate 2": ["Si 2.813 -2.073 -0.465", "O 1.414 -1.323 -0.916", "Si -0.092 -1.248 -0.231", "O 0.259 -2.273 1.099", "Si -0.228 -3.643 1.836", "O -0.355 0.128 0.690", "Si 0.105 0.401 2.267", "H -1.246 -2.006 -0.737", "O -2.226 2.010 -0.062", "F -3.064 0.916 -2.011", "O -0.515 -0.121 -1.870", "O -0.638 4.075 -0.883", "O 0.948 2.093 -2.040", "H 3.817 -1.759 -1.510", "H 2.637 -3.543 -0.391", "H 3.302 -1.569 0.841", "H 0.937 -4.540 2.047", "H -1.239 -4.359 1.011", "H -0.831 -3.335 3.158", "H 1.548 0.131 2.453", "H -0.695 -0.407 3.215", "H -0.162 1.838 2.511", "H -1.708 2.808 -0.336", "H -1.545 1.353 0.223", "H -2.748 1.439 -1.161", "H -1.454 0.141 -1.988", "H 0.026 0.720 -1.948", "H -0.249 4.611 -0.172", "H -1.012 4.716 -1.508", "H 0.452 2.831 -1.618", "H 1.749 1.988 -1.503"], "saddle 4": ["Si -3.381 0.799 -0.173", "O -1.848 0.460 -0.684", "Si -0.361 0.285 0.007", "O 0.468 0.017 -1.466", "Si -0.141 -0.060 -3.003", "O 0.456 1.636 0.478", "Si 1.493 2.696 -0.247", "H -1.324 0.579 1.562", "O -0.545 -1.972 3.161", "F -1.388 0.501 3.712", "O 0.064 -1.166 0.698", "O 3.064 -0.831 -1.391", "O 2.039 -2.580 0.070", "H -3.888 -0.262 0.730", "H -3.435 2.108 0.519", "H -4.221 0.851 -1.392", "H -0.778 1.217 -3.403", "H -1.115 -1.168 -3.148", "H 1.017 -0.318 -3.893", "H 1.639 3.854 0.664", "H 2.820 2.069 -0.460", "H 0.953 3.155 -1.550", "H -0.907 -1.140 3.547", "H -1.285 -2.598 3.166", "H -1.349 0.571 2.559", "H -0.230 -1.415 1.621", "H 1.193 -2.024 0.349", "H 2.194 -0.365 -1.468", "H 3.651 -0.210 -0.929", "H 2.545 -2.784 0.878", "H 2.601 -1.906 -0.512"]}, "run_times": ["search by a learned potential (OrbMol-v2) plus a model of solvation (31 atoms): 641 s on 32 vCPUs (Intel Xeon).", "convergence of saddles, with the descents to their ends, by B3LYP-D4 in C-PCM water, in PySCF, 6 runs (31 atoms): 492 to 1,116 s each on 16 vCPUs (AMD EPYC).", "relaxation of the lowest candidates by B3LYP-D4 in C-PCM water, in PySCF, 5 runs (31 atoms): 51 to 703 s each on 16 vCPUs (AMD EPYC).", "vibrations by B3LYP-D4 in C-PCM water, in PySCF, 8 runs (31 atoms): 609 to 1,005 s each on 32 vCPUs (AMD EPYC, Intel Xeon).", "search by a learned potential (OrbMol-v2) plus a model of solvation, 3 runs (14 to 18 atoms): 213 to 386 s each on 16 vCPUs (AMD EPYC).", "relaxation of the lowest candidates by B3LYP-D4 in C-PCM water, in PySCF, 2 runs (17 to 18 atoms): 175 to 395 s each on 8 vCPUs (AMD EPYC).", "vibrations by B3LYP-D4 in C-PCM water, in PySCF, 2 runs (17 to 18 atoms): 191 to 315 s each on 16 vCPUs (AMD EPYC).", "relaxation of the lowest candidates by B3LYP-D4 in C-PCM water, in PySCF, 3 runs (2 to 14 atoms): 12 to 144 s each on 4 vCPUs (AMD EPYC).", "vibrations by B3LYP-D4 in C-PCM water, in PySCF, 3 runs (2 to 14 atoms): 4 to 233 s each on 4 vCPUs (AMD EPYC).", "search by a learned potential (OrbMol-v2) plus a model of solvation, 2 runs (2 to 3 atoms): 10 to 13 s each on 4 vCPUs (AMD EPYC).", "def2-TZVPD single points in PySCF, in four functionals in SMD water, and in ωB97M-V also in C-PCM and a vacuum, 8 runs (31 atoms): 626 to 808 s each on 8 vCPUs (AMD EPYC, Intel Xeon).", "def2-TZVPD single points in PySCF, in four functionals in SMD water, and in ωB97M-V also in C-PCM and a vacuum, 5 runs (2 to 18 atoms): 5 to 286 s each on 4 vCPUs (AMD EPYC)."]}